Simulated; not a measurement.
{"formula": "ScInW2O8", "space_group": "P-3m1", "property": "phonon spectrum", "method": {"name": "harmonic phonons by finite displacements in r²SCAN+U", "program": "Our DFT code for the forces and phonopy 4.13 for the interpolation, with our own scripts for the force constants and sums", "known_error": "In our tests of r²SCAN, 11 of 136 crystals with a measured structure had an imaginary mode, and in 7 crystals whose lowest mode was at 20i to 73i cm⁻¹, VASP's lay within 9 cm⁻¹ of it."}, "notes": ["The force constants are from frozen waves at 4 distinct wavevectors, on a superlattice that is at least 11 Å across.", "The LO–TO splitting is from Born charges and ε∞ found by perturbation theory in our DFT code with r²SCAN+U.", "The zone's boundary is listed only where a wave doubles the cell.", "The dispersion's lines are in the reciprocal axes of the conventional cell, and run from Γ up to the wave that doubles the primitive cell. A point with * is interpolated, which is least sure for the lowest branches, and can make a real mode imaginary. At ζ = 0 the longitudinal modes have their shift for that direction. A mode with * that lies below the lowest calculated one may be the interpolation's own error.", "A negative frequency is an imaginary one.", "The values leave out spin–orbit coupling.", "The remaining notes are on the crystal's structure and ground state.", "In our tests on oxides, the gap in r²SCAN with a U missed measured ones by 0.5 eV on average, and was about as often too wide as too narrow."], "caution": "Some of these results are doubtful; see the notes after them.", "values": {"has_imaginary_modes": true, "most_imaginary_frequency_cm-1": -53, "most_imaginary_at": "M", "highest_frequency_cm-1": 1012, "optical_frequencies_at_gamma_cm-1": [25, 25, 33, 49, 49, 50, 117, 117, 120, 120, 134, 134, 254, 259, 259, 296, 296, 318, 318, 326, 326, 334, 334, 344, 349, 796, 796, 801, 801, 871, 929, 996, 1012], "frequencies_at_zone_boundary_cm-1": {"M": [-53, 17, 34, 37, 37, 45, 86, 94, 99, 106, 119, 130, 160, 168, 189, 257, 261, 268, 270, 271, 297, 306, 311, 334, 334, 337, 355, 361, 797, 803, 812, 882, 887, 976, 993, 998], "A": [-21, -21, 29, 29, 44, 47, 47, 50, 78, 110, 110, 117, 117, 147, 147, 257, 265, 265, 299, 299, 299, 299, 332, 332, 332, 339, 339, 429, 798, 798, 799, 799, 926, 940, 1000, 1011], "L": [-15, 37, 44, 47, 54, 56, 75, 92, 108, 118, 126, 127, 142, 149, 192, 252, 264, 268, 270, 276, 298, 310, 325, 328, 329, 336, 337, 368, 799, 801, 825, 880, 883, 961, 994, 995]}, "dispersion_cm-1": {"(ζ, 0, 0)": {"ζ = 0": [0, 0, 0, 25, 33, 39, 49, 49, 50, 117, 117, 120, 121, 134, 134, 254, 259, 285, 296, 318, 318, 319, 326, 334, 334, 344, 347, 349, 796, 801, 801, 871, 929, 934, 996, 1012], "ζ = 1/4*": [-31, 20, 25, 37, 38, 43, 65, 79, 93, 112, 112, 115, 142, 148, 153, 258, 262, 279, 285, 293, 305, 319, 324, 330, 334, 341, 344, 360, 796, 802, 807, 875, 903, 960, 994, 1007], "ζ = 1/2": [-53, 17, 34, 37, 37, 45, 86, 94, 99, 106, 119, 130, 160, 168, 189, 257, 261, 268, 270, 271, 297, 306, 311, 334, 334, 337, 355, 361, 797, 803, 812, 882, 887, 976, 993, 998]}, "(ζ, ζ, 0)": {"ζ = 0": [0, 0, 0, 25, 33, 39, 49, 49, 50, 117, 117, 120, 121, 134, 134, 254, 259, 285, 296, 318, 318, 319, 326, 334, 334, 344, 347, 349, 796, 801, 801, 871, 929, 934, 996, 1012], "ζ = 1/3*": [-66, 28, 28, 40, 80, 80, 84, 100, 100, 106, 106, 119, 170, 180, 180, 257, 261, 261, 267, 292, 292, 292, 322, 322, 331, 344, 344, 365, 802, 802, 813, 883, 883, 983, 991, 991], "ζ = 1/2": [-53, 17, 34, 37, 37, 45, 86, 94, 99, 106, 119, 130, 160, 168, 189, 257, 261, 268, 270, 271, 297, 306, 311, 334, 334, 337, 355, 361, 797, 803, 812, 882, 887, 976, 993, 998]}, "(0, 0, ζ)": {"ζ = 0": [0, 0, 0, 25, 25, 49, 49, 50, 85, 117, 117, 120, 120, 134, 134, 255, 259, 259, 296, 296, 318, 318, 326, 326, 334, 334, 344, 422, 796, 796, 801, 801, 929, 938, 1000, 1012], "ζ = 1/4*": [6, 6, 21, 21, 29, 49, 49, 50, 82, 114, 114, 117, 117, 142, 142, 256, 262, 262, 297, 297, 308, 308, 331, 331, 336, 336, 338, 426, 796, 796, 800, 800, 927, 939, 1000, 1012], "ζ = 1/2": [-21, -21, 29, 29, 44, 47, 47, 50, 78, 110, 110, 117, 117, 147, 147, 257, 265, 265, 299, 299, 299, 299, 332, 332, 332, 339, 339, 429, 798, 798, 799, 799, 926, 940, 1000, 1011]}}, "density_of_states": {"bin_width_cm-1": 100, "percent_of_modes": [22, 18, 16, 20, 0, 0, 0, 3, 10, 8, 2], "percent_imaginary": 1.9}, "mean_frequency_cm-1": null, "zero_point_energy_meV_per_atom": null, "vibrational_entropy_J_per_K_mol_atoms": null, "isochoric_heat_capacity_J_per_K_mol_atoms": null}, "structure": {"cell": {"a": 5.839, "c": 7.306}, "sites": [["Sc", "1a", 0, 0, 0], ["In", "1b", 0, 0, 0.5], ["W", "2d", "1/3", "2/3", 0.2492], ["O", "2d", "1/3", "2/3", 0.4872], ["O", "6i", 0.1653, 0.8347, 0.1712]], "relaxed_in": "r²SCAN+U (U = 3 eV on W)", "starting_structure": "a calculated one from the Open Quantum Materials Database"}, "ground_state": {"method": "r²SCAN+U", "program": "our DFT code", "energy_above_hull_meV_per_atom": 103, "magnetic_order": "none"}, "notes_on_the_results": {"notes": ["There are imaginary modes at 3 of the 4 wavevectors that were calculated. The lowest calculated mode is 53i cm⁻¹ at M. It has 57% of its kinetic energy on O and 37% on In. O moves furthest. So the crystal would distort at 0 K, unless zero-point motion prevents it. Heat can make such a structure stable, which harmonic phonons can't show.", "The optical frequencies at Γ are without the shift of the longitudinal modes, which takes none above the highest.", "The sums over the modes don't count as values, since they need every mode to be real. With every imaginary mode, which is 1.9% of all, taken as a real one of the same size, the sums over the zone give a mean frequency of 346 cm⁻¹, a zero-point energy of 64.3 meV per atom, and at 298 K an entropy of 28.4 and a heat capacity of 19.2 J/(K·mol of atoms). The lowest gap in the spectrum runs from 192 to 252 cm⁻¹."]}, "run_times": {"this_property": ["Our DFT code, r²SCAN+U single point, 13 runs (12 atoms, 4×4×4 k-mesh): 23 to 45 s each on 4 vCPUs (Intel Xeon), summing to 7.5 min.", "Our DFT code, r²SCAN+U single point, 29 runs (24 atoms, 32 k-points): 10 to 31 s each on 16 vCPUs, summing to 10 min.", "Our DFT code, r²SCAN+U DFPT permittivity and Born charges with their ground state (12 atoms, 4×4×4 k-mesh, further k-points of its own for the field's response): 32 s on 16 vCPUs (Intel Xeon).", "phonopy, phonon spectrum and thermal properties from given force constants (12 atoms): 3 s on 4 vCPUs (AMD EPYC).", "phonopy, phonon density of states from given force constants (12 atoms): 2 s on 4 vCPUs (AMD EPYC).", "phonopy, phonon dispersion from given force constants (12 atoms): 1 s on 4 vCPUs (AMD EPYC).", "Together these used 3.4 vCPU-hours."]}}